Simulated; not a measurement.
{"formula": "GaSb2O6", "space_group": "P4_2/mnm", "property": "Bader charges", "method": {"name": "r²SCAN, with Bader's analysis of the density", "program": "our DFT code", "known_error": "In our tests on over 100 crystals, our DFT code's and VASP's mean charges of an element differed by 0.01 e in the median, and by about 0.3 e at most, in perchlorates, where our DFT code's match a calculation with all the electrons."}, "notes": ["A Bader charge is not an oxidation state: in a salt it's usually smaller, and in an alloy it also counts how the atoms share the space.", "Our own script averages the atoms' charges, and gives any maximum of the density on a bond between two like atoms of a non-metal or metalloid to those atoms.", "Electrons between the atoms, as in an electride, count as an atom's unless the density has a maximum there.", "The values leave out spin–orbit coupling."], "caution": "The crystal's structure or ground state is in some doubt; see the notes after the results.", "values": {"mean_charges_e": {"Ga": 2.01, "Sb": 2.8, "O": -1.27}, "mean_basin_volumes_Å3": {"Ga": 7.4, "Sb": 10.4, "O": 12.8}}, "structure": {"cell": {"a": 4.715, "c": 9.469}, "sites": [["Ga", "2a", 0, 0, 0], ["Sb", "4e", 0, 0, 0.3329], ["O", "4f", 0.3026, 0.3026, 0], ["O", "8j", 0.3077, 0.3077, 0.336]], "relaxed_in": "r²SCAN", "starting_structure": "a calculated one from the Alexandria database"}, "ground_state": {"method": "r²SCAN", "program": "our DFT code", "energy_above_hull_meV_per_atom": 117, "magnetic_order": "none"}, "notes_on_the_results": {"notes": ["The remaining notes are on the crystal's structure and ground state.", "By the formula's charges, its Sb has a partly filled s shell, so in the real crystal those ions may split into two valences and open a gap. In our tests BaBiO₃, SrBiO₃ and BiO₂ were metals with one Bi site, but had gaps in lower forms with two."]}, "run_times": {"this_property": ["Our DFT code, r²SCAN single point with Bader charges (18 atoms, 432 k-points): 31 s on 4 vCPUs (Intel Xeon)."]}}